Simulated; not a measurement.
{"material": "amorphous As₂₄Se₅₃Te₂₃", "family": "selector and phase-change alloys", "design": {"base": "Se", "second": "As", "second_percent": 24, "third": "Te", "third_percent": 23, "fourth": null, "fourth_percent": 0}, "nominal_atomic_percent": {"As": 24.0, "Se": 53.0, "Te": 23.0}, "method": "One cell of this glass, which learned potentials quenched from the melt and DFT then relaxed. One cell's values scatter about the glass's. The melts were cooled under a load, which was chosen to bring six trial glasses near their measured densities. So fast a quench leaves more disorder than a real glass has, and the composition may really crystallise or unmix. VASP then calculated the cells in r²SCAN+rVV10 at one k-point, without spin. A cell counts as relaxed if no force is over 0.15 eV/Å. A learned potential proposes how the ions follow a strain or a field, and directions in which it slides are pinned. That can leave one cell's modulus a fifth too high. The moduli are Voigt's averages, an upper bound. Neighbours are counted within 0.4 Å of the sum of their covalent radii but not across four-membered rings, and their means are over the atoms. The mean bond length averages each kind of bond's median. The formation energy is from the elements' crystals and molecules, whose runs had their own cutoff and k-meshes, with no correction. The electrons' responses are plain r²SCAN's. The spectrum is of independent electrons on a finer mesh, with the empty bands raised by HSE06's shift. Tauc's line is fitted where α is 100,000 to 400,000 per cm. The index is at 1550 nm, from that spectrum alone. The index leaves out the defects' absorption, below the Tauc gap or under 0.25 eV in r²SCAN. A nearly gapless cell's index can be a fifth from the others'.", "check_against_measurements": {"summary": "Against measurements on chalcogenide films and glasses, this method's mean error, and its root-mean-square error in a change, were: density 3% low and 4% (32 cases, and 1 with no value); Young's modulus 14% low and 20% (32 cases); index 7% high and 11% (18 cases); dielectric constant κ 4% high and 24% (8 cases, and 2 with no value); Tauc gap 22% low and 29% (27 cases). Over amorphous materials of all sorts, they were 1% high and 2% for 50 bond lengths, and 1% high and 13% for 53 coordination numbers. Between like materials the Tauc gap did no better than predicting no change. There were too few cases to judge dielectric constant κ. No formation energy or thermal conductivity was compared.", "properties": {"density": {"bar": "met", "least_change_taken_as_resolved": "10%"}, "Young's modulus": {"bar": "missed, with an error in a change of 20%, against a bar of 13% and 44% for predicting no change", "least_change_taken_as_resolved": "22%"}, "refractive index": {"bar": "missed, with an error in a change of 11%, against a bar of 3.5% and 22% for predicting no change", "least_change_taken_as_resolved": "13%"}, "mean bond length": {"bar": "missed, with an error in a change of 2.7% among films, against a bar of 2% and 22% for predicting no change", "least_change_taken_as_resolved": "4%"}, "mean coordination number": {"bar": "missed, with an error in a change of 13% (15% among films), against a bar of 10% and 69% for predicting no change", "least_change_taken_as_resolved": "17%"}}, "failed": {"Tauc gap, between like materials": "an error in a change of 29%, against a bar of 9% and 24% for predicting no change"}}, "atoms_in_the_cell": {"As": 24, "Se": 53, "Te": 23}, "density_g_per_cm3": 4.783, "youngs_modulus_gpa": 14.876, "mean_coordination": 2.32, "mean_bond_length_angstrom": 2.511, "formation_energy_ev_per_atom": 0.028, "bulk_modulus_gpa": 13.002, "shear_modulus_gpa": 5.681, "failures": [], "structure_from_the_learned_potential": {"cubic_cell_side_angstrom": 14.569, "positions_angstrom": {"As": [[8.605, 6.343, 6.656], [9.679, 12.231, 7.077], [6.358, 4.934, 1.234], [7.583, 4.531, 12.328], [4.374, 0.706, 13.033], [10.988, 5.739, 12.213], [3.126, 1.533, 1.278], [0.029, 5.431, 1.201], [9.331, 0.165, 1.211], [1.499, 14.219, 7.749], [14.383, 6.8, 11.326], [3.427, 6.91, 1.499], [12.279, 2.471, 2.055], [9.5, 5.257, 2.826], [13.825, 2.913, 6.426], [11.201, 8.895, 6.13], [1.718, 2.456, 10.793], [0.802, 8.269, 14.361], [5.876, 13.511, 2.617], [2.423, 9.131, 8.754], [6.082, 11.24, 7.254], [14.123, 11.586, 9.033], [1.129, 11.145, 12.482], [9.923, 9.054, 2.83]], "Se": [[14.414, 7.672, 2.057], [14.495, 4.44, 8.167], [1.789, 12.342, 9.351], [9.65, 3.93, 11.225], [0.206, 2.076, 12.657], [8.069, 6.612, 1.471], [2.937, 0.649, 4.432], [2.289, 4.825, 1.927], [8.014, 13.523, 14.123], [12.772, 4.966, 10.884], [11.562, 10.234, 4.156], [3.539, 9.143, 6.538], [10.188, 7.581, 10.824], [6.221, 2.797, 11.377], [2.677, 3.767, 6.451], [8.108, 11.133, 8.531], [0.846, 3.857, 4.843], [11.148, 9.64, 0.797], [4.731, 11.968, 1.12], [1.438, 12.56, 3.369], [14.026, 13.708, 6.757], [1.374, 5.423, 12.521], [4.538, 13.48, 4.661], [14.471, 1.368, 2.31], [11.5, 14.472, 0.239], [7.648, 3.362, 14.385], [10.534, 14.001, 8.479], [2.301, 9.185, 12.032], [5.085, 6.287, 14.292], [9.516, 12.889, 2.768], [13.272, 7.696, 13.264], [2.769, 14.122, 14.507], [0.365, 10.589, 0.153], [4.726, 6.636, 3.446], [13.288, 4.483, 3.049], [13.704, 10.374, 11.188], [4.699, 12.182, 11.441], [3.71, 2.856, 13.892], [5.226, 13.552, 7.804], [3.295, 0.666, 10.879], [14.466, 14.35, 12.613], [2.466, 6.663, 8.836], [11.34, 10.593, 7.835], [6.888, 11.558, 5.062], [0.149, 9.334, 7.969], [8.022, 4.939, 4.775], [6.23, 6.596, 7.062], [11.084, 6.965, 3.266], [12.136, 3.605, 14.531], [0.333, 1.358, 9.133], [5.783, 9.063, 9.716], [8.819, 8.604, 5.825], [5.509, 1.145, 1.821]], "Te": [[0.52, 11.182, 5.372], [5.661, 9.138, 4.09], [14.168, 13.418, 1.85], [9.212, 10.24, 13.852], [11.185, 14.093, 4.272], [11.516, 11.948, 11.807], [3.493, 6.024, 11.047], [13.121, 6.443, 7.194], [10.816, 1.74, 13.13], [6.121, 10.143, 12.026], [6.306, 13.736, 10.096], [8.473, 7.817, 12.682], [4.328, 2.782, 4.819], [8.508, 1.352, 8.612], [11.581, 4.341, 6.143], [6.394, 10.022, 1.596], [9.663, 1.786, 4.704], [6.441, 6.445, 9.588], [9.234, 13.889, 11.887], [12.878, 14.068, 10.561], [7.576, 0.599, 6.163], [6.23, 3.359, 8.907], [1.807, 8.769, 4.677]]}}, "structure_relaxed_by_dft": {"cubic_cell_side_angstrom": 14.575, "positions_angstrom": {"As": [[8.636, 6.177, 6.552], [9.674, 12.16, 7.054], [6.38, 5.034, 1.286], [7.533, 4.506, 12.428], [4.317, 0.657, 13.254], [10.953, 5.802, 12.224], [3.054, 1.626, 1.431], [14.549, 5.663, 1.264], [9.329, 0.116, 1.209], [1.727, 14.149, 7.696], [14.332, 6.714, 11.39], [3.42, 7.025, 1.444], [12.32, 2.625, 2.146], [9.568, 5.327, 2.676], [13.836, 2.886, 6.407], [11.215, 8.823, 6.139], [1.896, 2.345, 10.741], [0.767, 8.404, 14.356], [5.8, 13.427, 2.627], [2.406, 9.085, 8.663], [6.067, 11.427, 7.389], [14.117, 11.72, 8.964], [1.175, 11.164, 12.413], [9.817, 9.132, 2.825]], "Se": [[14.427, 7.893, 2.152], [14.326, 4.134, 8.406], [1.83, 12.348, 9.337], [9.636, 3.929, 11.334], [0.233, 2.034, 12.498], [8.129, 6.702, 1.345], [2.904, 0.55, 4.389], [2.235, 4.982, 1.933], [7.912, 13.407, 14.222], [12.855, 4.752, 11.268], [11.423, 10.304, 4.218], [3.589, 9.32, 6.543], [10.326, 7.533, 10.614], [6.248, 2.717, 11.447], [2.765, 3.698, 6.513], [8.103, 11.446, 8.756], [0.9, 4.043, 5.007], [11.024, 9.734, 0.775], [4.537, 11.903, 1.209], [1.31, 12.355, 3.204], [14.279, 13.561, 6.595], [1.432, 5.441, 12.532], [4.517, 13.415, 4.703], [14.413, 1.42, 2.66], [11.487, 14.367, 0.222], [7.627, 3.386, 14.518], [10.734, 14.032, 8.169], [2.287, 9.152, 12.085], [5.064, 6.309, 14.305], [9.422, 12.903, 2.841], [13.234, 7.808, 13.256], [2.595, 14.221, 0.109], [0.337, 10.732, 0.094], [4.676, 6.695, 3.442], [13.27, 4.654, 3.11], [13.763, 10.386, 11.036], [4.938, 12.241, 11.245], [3.675, 2.865, 13.984], [5.371, 13.858, 7.789], [3.351, 0.476, 11.039], [14.458, 14.325, 12.58], [2.257, 6.62, 8.74], [11.32, 10.52, 7.86], [6.981, 11.533, 5.218], [0.146, 9.474, 7.783], [8.0, 4.924, 4.568], [6.253, 6.313, 6.948], [11.079, 7.083, 3.181], [12.427, 3.52, 14.504], [0.498, 1.283, 9.026], [5.657, 8.979, 9.411], [8.816, 8.511, 5.953], [5.471, 1.086, 1.884]], "Te": [[0.355, 11.019, 5.295], [5.796, 9.079, 4.106], [13.853, 13.486, 2.254], [9.131, 10.185, 13.732], [11.047, 14.135, 4.374], [11.49, 11.865, 11.684], [3.446, 6.005, 10.89], [13.121, 6.295, 7.503], [10.842, 1.768, 13.244], [6.185, 10.089, 11.642], [6.567, 14.036, 10.053], [8.536, 7.807, 12.414], [4.259, 2.713, 4.725], [8.772, 1.284, 8.573], [11.58, 4.338, 6.21], [6.312, 10.08, 1.599], [9.597, 1.909, 4.649], [6.39, 6.287, 9.497], [9.142, 13.847, 12.023], [12.821, 14.038, 10.558], [7.522, 0.722, 6.177], [6.395, 3.319, 8.972], [1.97, 8.774, 4.602]]}}, "run_times": ["melt and quench on a learned NEP in LAMMPS, and an anneal on PET-MAD-S 1.6, 6 runs (100 atoms): 816 to 1,873 s each on 4 vCPUs (AMD EPYC).", "r²SCAN+rVV10 relaxation in VASP, 6 runs (100 atoms): 848 to 1,778 s each on 16 vCPUs (AMD EPYC, Intel Xeon).", "a step, with no result, 4 runs: 107 to 150 s each on 16 vCPUs (AMD EPYC).", "r²SCAN+rVV10 elastic constants in VASP, with no result, 2 runs: 979 to 1,595 s each on 16 vCPUs (AMD EPYC, Intel Xeon).", "HSE06 levels in VASP, 4 runs (100 atoms): 183 to 316 s each on 16 vCPUs (AMD EPYC, Intel Xeon).", "r²SCAN optical spectrum in VASP, 4 runs (100 atoms): 618 to 1,442 s each on 16 vCPUs (AMD EPYC).", "r²SCAN+rVV10 elastic constants in VASP, 4 runs (100 atoms): 631 to 2,516 s each on 16 vCPUs (AMD EPYC, Intel Xeon)."]}